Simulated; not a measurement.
{"formula": "SrCa3Cu2O6", "space_group": "Cm", "property": "dielectric response", "method": {"name": "r²SCAN finite displacements for the vibrations and the Born charges, by forces and Berry phases, and HSE06 perturbation theory for the electronic permittivity, at 0 K, in its magnetic order and averaged over that order's domains", "program": "dft", "known_error": "In our tests of this method on magnetic insulators in which HSE06 gave a value, most of them with a U, the electronic permittivity was typically 5% from the measured one (12 crystals, whose mean errors reached 10%), and the static one typically 7% (15, many measured at room temperature, whose mean errors reached 21%)."}, "notes": ["Perturbation theory here doesn't take r²SCAN with spin, so the electronic permittivity is HSE06's, on the same structure.", "The indices and the reflectance, at normal incidence, hold well below the gap and above the vibrations, and the polarisability is by Clausius and Mossotti's relation. A single permittivity is a mean over directions, and the single index and the reflectance follow from the mean electronic permittivity. The principal indices are listed lowest first, and the birefringence is their spread.", "Tensors have x along a and y in the plane of a and b, and a Born tensor is that of the atom at its site's listed position, with a row for each direction of the field. An element's sites are numbered in the structure's order.", "The listed frequencies are harmonic, at Γ and transverse, with each degenerate set given once. Stability away from Γ wasn't calculated.", "The static permittivity is for a cell that keeps its shape, so it leaves out any part from a piezoelectric strain.", "The remaining notes are on the crystal's structure and ground state.", "r²SCAN can choose the wrong magnetic order, or give one to a crystal that really has none."], "caution": "Some of these results are doubtful; see the notes after them.", "structure": {"cell": {"a": 12.707, "b": 3.81, "c": 6.638, "beta": 105.09}, "sites": [["Sr", "2a", 0, 0, 0], ["Ca", "2a", -0.0013, 0, 0.4995], ["Ca", "2a", 0.2966, 0, 0.1508], ["Ca", "2a", 0.2977, 0, 0.6468], ["Cu", "2a", 0.6478, 0, 0.8145], ["Cu", "2a", 0.6495, 0, 0.334], ["O", "2a", 0.1521, 0, 0.3342], ["O", "2a", 0.151, 0, 0.816], ["O", "2a", 0.4887, 0, 0.2563], ["O", "2a", 0.4881, 0, 0.7321], ["O", "2a", 0.8043, 0, 0.9033], ["O", "2a", 0.8082, 0, 0.4039]], "relaxed_in": "r²SCAN", "starting_structure": "a calculated one from the Materials Project"}, "values": {"static_permittivity": 12.9, "electronic_permittivity": 4.18, "ionic_permittivity": 8.74, "refractive_index": 2.04, "principal_refractive_indices": [1.881, 2.051, 2.191], "birefringence": 0.31, "reflectance_below_the_gap": 0.118, "electronic_polarisability_Å3_per_formula_unit": 19.1, "static_permittivity_tensor": [[10.7, 0, -0.9], [0, 14.2, 0], [-0.9, 0, 13.8]], "electronic_permittivity_tensor": [[4.16, 0, 0.17], [0, 4.8, 0], [0.17, 0, 3.58]], "born_charges_e": [{"site": "Sr", "mean": 2.48, "tensor": [[2.57, 0, 0], [0, 2.32, 0], [0, 0, 2.56]]}, {"site": "Ca1", "mean": 2.43, "tensor": [[2.52, 0, 0.03], [0, 2.34, 0], [0.03, 0, 2.43]]}, {"site": "Ca2", "mean": 2.43, "tensor": [[2.5, 0, 0.02], [0, 2.29, 0], [0.01, 0, 2.5]]}, {"site": "Ca3", "mean": 2.41, "tensor": [[2.55, 0, 0.01], [0, 2.26, 0], [0.02, 0, 2.42]]}, {"site": "Cu1", "mean": 1.45, "tensor": [[1.64, 0, 0.44], [0, 2.43, 0], [0.44, 0, 0.28]]}, {"site": "Cu2", "mean": 1.48, "tensor": [[1.71, 0, 0.37], [0, 2.42, 0], [0.38, 0, 0.3]]}, {"site": "O1", "mean": -2.01, "tensor": [[-1.4, 0, -0.02], [0, -3.09, 0], [-0.02, 0, -1.54]]}, {"site": "O2", "mean": -2.01, "tensor": [[-1.44, 0, 0.07], [0, -3.1, 0], [0.07, 0, -1.47]]}, {"site": "O3", "mean": -2.2, "tensor": [[-2.67, 0, -0.25], [0, -1.99, 0], [-0.25, 0, -1.93]]}, {"site": "O4", "mean": -2.19, "tensor": [[-2.7, 0, -0.21], [0, -2.0, 0], [-0.21, 0, -1.87]]}, {"site": "O5", "mean": -2.13, "tensor": [[-2.61, 0, -0.26], [0, -1.93, 0], [-0.27, 0, -1.86]]}, {"site": "O6", "mean": -2.15, "tensor": [[-2.67, 0, -0.21], [0, -1.95, 0], [-0.2, 0, -1.83]]}], "infrared_active_frequencies_cm-1": [120, 133, 142, 142, 150, 162, 163, 181, 183, 187, 193, 213, 229, 247, 280, 286, 290, 305, 311, 313, 324, 339, 361, 361, 383, 393, 410, 462, 475, 510, 544, 626, 631], "permittivity_that_each_adds": [0.01, 0.0, 0.6, 0.05, 0.0, 0.91, 0.52, 0.21, 0.03, 0.06, 1.55, 0.01, 0.09, 0.76, 0.02, 0.35, 0.63, 0.29, 0.04, 0.17, 0.08, 0.8, 0.04, 0.0, 0.07, 0.14, 0.46, 0.17, 0.25, 0.0, 0.12, 0.02, 0.27], "other_optical_frequencies_cm-1": [], "highest_polar_longitudinal_frequency_cm-1": 705}, "ground_state": {"method": "r²SCAN", "program": "dft", "energy_above_hull_meV_per_atom": 11, "magnetic_order": "antiferromagnetic"}, "notes_on_the_results": {"notes": ["Of the 8.74 that the ions add to the mean permittivity, 1.55 comes from the vibration at 193 cm⁻¹ (kinetic energy 53% Ca, 29% Cu and 13% O), 0.91 from that at 162 cm⁻¹ (50% O, 25% Cu and 22% Ca) and 0.80 from that at 339 cm⁻¹ (85% O and 13% Cu). The lowest vibration that adds 0.1 or more is at 142 cm⁻¹ (39% Sr, 35% O, 14% Ca and 12% Cu), and adds 0.60. The polar vibrations' mean frequency, weighted by what each adds and taken over inverse squares, is 218 cm⁻¹.", "The lowest optical vibration's kinetic energy is 77% Cu, and the highest one's 86% O and 14% Cu.", "Where the gap without exact exchange is narrow or closed, as it is here, HSE06's electronic permittivity can be far off.", "Whether it has a gap depends on its magnetic state, since it is a metal in at least one other that was tried.", "For comparison, the crystal was relaxed again and calculated wholly in PBEsol, with a U of 7 eV on Cu. Its volume there is 1.2% smaller. Its gap on the k-mesh is then 1.27 eV. That gives a mean electronic permittivity of 6.38 and a static one of 16.2, with the lowest vibration at 112 cm⁻¹. That relaxation, and any run in PBEsol with phonons or Berry phases, count in this record's times, but not in its values.", "The remaining notes are on the crystal's structure and ground state.", "Without a U, the gap in r²SCAN of a compound with moments on an open d shell can be several times too narrow."]}, "run_times": {"this_property": ["r²SCAN finite-difference Γ-point phonons with their ground state (24 atoms, 80 k-points, spin-polarised): 15 min on 16 vCPUs (AMD EPYC).", "r²SCAN single point with Berry-phase polarisation, 73 runs (24 atoms, 180 k-points, spin-polarised): 48 s to 2.9 min each on 16 vCPUs, summing to 2.2 h.", "HSE06 single point (24 atoms, 36 k-points, spin-polarised): 47 s on 16 vCPUs (AMD EPYC).", "HSE06 DFPT permittivity and Born charges with their ground state (24 atoms, 36 k-points, further k-points of its own for the field's response, spin-polarised): 15 min on 32 vCPUs (Intel Xeon).", "PBEsol+U single point, 3 runs (24 atoms, spin-polarised): from 14 s (36 k-points) to 67 s (140 k-points) on 16 vCPUs (Intel Xeon), summing to 1.9 min.", "PBEsol+U single point, 2 runs (24 atoms, 18 k-points, spin-polarised, light settings): 26 to 41 s each on 4 vCPUs (Intel Xeon).", "PBEsol+U search for the lowest filling of the orbitals, 2 runs (24 atoms, 12 k-points, spin-polarised, light settings): 33 s each on 4 vCPUs (Intel Xeon).", "PBEsol+U relaxation (24 atoms, 36 k-points, spin-polarised, 5 steps): 24 s on 16 vCPUs (Intel Xeon).", "PBEsol+U single point with band energies, 4 runs (24 atoms, 140 k-points, spin-polarised): from 64 s (bands at 102 k-points) to 1.7 min (bands at 30 k-points) on 16 vCPUs, summing to 6.1 min.", "PBEsol+U DFPT Γ-point phonons, permittivity and Born charges with their ground state (24 atoms, 80 k-points, further k-points of its own for the field's response, spin-polarised): 43 min on 16 vCPUs (Intel Xeon).", "Together these used 60 vCPU-hours."]}}